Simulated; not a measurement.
{"formula": "Co3InSnS2", "space_group": "R-3m", "property": "Seebeck coefficient against doping and temperature", "of": {"carriers": "electrons"}, "method": {"name": "Boltzmann equation at a constant relaxation time, on HSE06's bands with spin–orbit coupling", "program": "The DFT code and BoltzTraP2 26.3.1", "known_error": "In our tests on 16 doped crystals with gaps under 1 eV in r²SCAN, it missed 66 measured coefficients by 20 μV/K in the median, and nine in ten by under 70. Our tests had bands that were fitted to HSE06's levels at fewer k-points."}, "notes": ["Each mass is that of one parabolic band with as many electrons and the same conductivity or Seebeck coefficient. Those are of the electrons alone, and count the undoped crystal's own among them.", "The values without an axis are for grains of all orientations side by side.", "While one sign of carrier conducts, the coefficient depends on how the relaxation time changes with energy, and not on its length. The second set of values has scattering in proportion to the density of states, which in doped crystals missed measurements by more, nearly always falling short, and sometimes had the wrong sign.", "Doping only moves the Fermi level in the static crystal's bands, which is crude at 10²¹ per cm³. Phonon drag and polarons are left out, and whether the crystal can be so doped or so heated isn't calculated.", "The remaining notes are on the crystal's structure and ground state.", "r²SCAN puts the magnetic metals Cr, Fe and Co too low in energy beside many of their compounds, so this crystal's energy above the hull may be too high."], "caution": "Some of these results are doubtful; see the notes after them.", "values": {"net_doping_per_cm3": [1e+18, 1e+19, 1e+20, 1e+21], "seebeck_coefficient_microvolt_per_K": {"300 K": [-740, -542, -346, -164], "600 K": [-120, -600, -420, -224], "900 K": [228, 26, -418, -250]}, "seebeck_coefficient_with_scattering_by_density_of_states_microvolt_per_K": {"300 K": [-690, -492, -297, -134], "600 K": [501, -140, -402, -224], "900 K": [312, 331, -93, -253]}, "seebeck_coefficient_by_axis_microvolt_per_K": {"a": {"300 K": [-764, -565, -369, -184], "600 K": [-110, -616, -437, -239], "900 K": [199, -9, -434, -263]}, "c": {"300 K": [-723, -525, -329, -147], "600 K": [-129, -584, -403, -208], "900 K": [256, 62, -400, -235]}}, "conductivity_over_relaxation_time_1e18_per_ohm_m_s": {"300 K": [0.015, 0.15, 1.5, 14], "600 K": [0.031, 0.14, 1.4, 14], "900 K": [0.54, 0.45, 1.4, 13]}, "conductivity_over_relaxation_time_by_axis_1e18_per_ohm_m_s": {"a": {"300 K": [0.0096, 0.096, 0.97, 10], "600 K": [0.024, 0.11, 1.0, 11], "900 K": [0.4, 0.35, 1.1, 11]}, "c": {"300 K": [0.027, 0.27, 2.6, 23], "600 K": [0.045, 0.21, 2.1, 20], "900 K": [0.8, 0.66, 1.9, 18]}}, "undoped_seebeck_coefficient_microvolt_per_K": {"600 K": 361, "900 K": 245}, "undoped_seebeck_coefficient_with_scattering_by_density_of_states_microvolt_per_K": {"600 K": 457, "900 K": 308}, "undoped_seebeck_coefficient_by_axis_microvolt_per_K": {"a": {"600 K": 356, "900 K": 218}, "c": {"600 K": 367, "900 K": 272}}, "undoped_conductivity_over_relaxation_time_1e18_per_ohm_m_s": {"600 K": 0.04, "900 K": 0.56}, "undoped_conductivity_over_relaxation_time_by_axis_1e18_per_ohm_m_s": {"a": {"600 K": 0.032, "900 K": 0.42}, "c": {"600 K": 0.057, "900 K": 0.83}}, "undoped_carriers_of_each_sign_per_cm3": {"600 K": 5.2e+17, "900 K": 8.5e+18}, "fermi_level_above_the_conduction_band_bottom_eV": {"300 K": [-0.16, -0.1, -0.04, 0.04], "600 K": [-0.36, -0.25, -0.13, 0.0], "900 K": [-0.43, -0.39, -0.24, -0.05]}, "conductivity_mass_in_electron_masses": {"300 K": [1.8, 1.8, 1.9, 2.0], "600 K": [2.0, 2.0, 2.0, 2.1], "900 K": [2.1, 2.1, 2.1, 2.1]}, "seebeck_mass_in_electron_masses": {"300 K": [6.8, 6.8, 6.8, 7.0], "600 K": [6.1, 6.1, 6.1, 5.9], "900 K": [5.1, 5.1, 5.1, 4.9]}, "highest_power_factor_over_relaxation_time_1e10_W_per_m_K2_s": {"300 K": 39, "600 K": 69, "900 K": 83}, "doping_at_that_power_factor_per_cm3": {"300 K": 1e+21, "600 K": 1e+21, "900 K": 1e+21}, "seebeck_coefficient_at_that_power_factor_microvolt_per_K": {"300 K": -164, "600 K": -224, "900 K": -250}, "gap_of_these_bands_eV": 0.61}, "structure": {"cell": {"a": 5.252, "c": 13.528}, "sites": [["Co", "9d", 0.5, 0, 0.5], ["In", "3a", 0, 0, 0], ["Sn", "3b", 0, 0, 0.5], ["S", "6c", 0, 0, 0.279]], "relaxed_in": "r²SCAN", "starting_structure": "a calculated one from the Materials Project"}, "ground_state": {"method": "r²SCAN", "program": "dft", "energy_above_hull_meV_per_atom": 34, "magnetic_order": "none"}, "notes_on_the_results": {"notes": ["HSE06's levels were calculated at every k-point. A rough fit to them, from r²SCAN's bands, served only to choose the first of those k-points.", "The bands have a gap of 0.61 eV, against a gap of 0.25 eV in r²SCAN with spin–orbit coupling. HSE06 was made self-consistent on a thin k-mesh, which can widen a narrow gap by about 0.05 eV.", "Within 0.3 eV of their bottom, the conduction bands have minima at the zone-boundary point k = (0, 0.5, 1) (3 valleys) and at Γ (one valley, 0.04 eV higher). Here k is in the reciprocal axes of the conventional cell. Valleys with a barrier of under 15 meV between them count as one. Where two bands cross, the interpolation can make the crossing look like a valley.", "The sums count the calculated bands' states within 1.2 eV of the band edges, with BoltzTraP2's limit on the Fermi function's argument (fd._FD_XMAX) set to 60. For the second set, our script finds the mean squared velocity at each energy in bins of 0.005 meV, on up to eight randomly shifted k-meshes.", "BoltzTraP2 interpolated the bands from 282 k-points that symmetry leaves distinct, and misses further points near the edges by about 1 meV. As a check, the sums were repeated with those further points in the interpolation, with other random shifts. That changes the given tables of Seebeck coefficients and conductivities by 1% or less, with a coefficient's size taken as at least 86 μV/K and at most 500.", "The undoped crystal's own electrons and holes change the coefficient by 10 μV/K or more up to 10¹⁹ per cm³ at 600 K and up to 10²⁰ at 900 K, and the second set's often at heavier doping and lower temperature too. Those values, of which some even have their sign reversed, hang on the gap, and on giving electrons and holes the same relaxation time.", "The undoped values hang on the gap, and the coefficient above all on the assumption that electrons and holes have the same relaxation time. At 300 K so few carriers cross the gap that they aren't given.", "The highest power factor is sought among the dopings of 10¹⁷ to 10²¹ per cm³ that give the coefficient the carriers' own sign, and leave the Fermi level within 0.5 eV of the gap. At 300, 600 and 900 K it is still rising at one of those limits.", "The remaining notes are on the crystal's structure and ground state.", "In r²SCAN, a gap as narrow as this crystal's is often half the real one, or less."]}, "run_times": {"this_property": ["r²SCAN+SOC single point with band energies, 6 runs (7 atoms, 6×6×6 k-mesh): from 8 s (bands at 36 k-points) to 25 s (bands at 105 k-points) on 16 vCPUs (AMD EPYC), summing to 90 s.", "r²SCAN+SOC single point with band energies (7 atoms, 6×6×6 k-mesh, bands at 10 k-points): 18 s on 4 vCPUs (AMD EPYC).", "Gaussian-process model of a hybrid's correction to the bands, 4 runs: 1 to 2 s each on 4 vCPUs (AMD EPYC), summing to 5 s.", "HSE06+SOC single point with band energies, 7 runs (7 atoms, 50 k-points, light settings): from 42 s (bands at 15 k-points) to 12 min (bands at 170 k-points) on 16 vCPUs, summing to 29 min.", "BoltzTraP2, band interpolation and Boltzmann transport, 2 runs (7 atoms, 6 bands): 17 s (282 irreducible k-points) and 17 s (322 irreducible k-points) on 4 vCPUs (Intel Xeon).", "BoltzTraP2, band interpolation and search for valleys (7 atoms, 6 bands, 282 irreducible k-points): 4 s on 4 vCPUs (Intel Xeon).", "Together these used 8.1 vCPU-hours."]}}